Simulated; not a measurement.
{"formula": "SrAg2Zn2", "space_group": "I4/mmm", "property": "orbital make-up of the electronic states", "method": {"name": "r²SCAN, with Löwdin's projections of the states", "program": "our DFT code", "known_error": "In our tests on 61 crystals, our DFT code and VASP agreed within 0.05 eV on a centre and 1 point on a share nine times in ten, but another choice of orbitals often changes a share by 10 to 60% of itself, and typically moves a centre by 0.1 eV, or by 0.3 for an early metal's d and 0.7 for a metal's p."}, "notes": ["Our DFT code projects the states on free atoms' orbitals, made orthogonal by Löwdin's method, and our own script averages over energy, so counts and shares are approximate.", "A shell's centre is the mean energy of the middle 80% of its filled states, over all its element's atoms, and its marks are the means around their 10% and 90% points. Its count includes its share of the bonds, so a formally empty shell has one too.", "In our tests against measurement (in arXiv:1505.05245 and arXiv:2007.11150), r²SCAN put the d states of Zn and Cd 1.6 to 3.2 eV too high.", "Energies are from the Fermi level, and states are counted down to −12 eV, or −17 for Zn 3d. A shell may have gaps between its marks, so its centre is a mean and needn't be a level. Weight in a distant band can pull a mark far out, and the centre too.", "Densities of states are of both spins, and are converged to about 5%, except beside narrow peaks and in dips. Those at the Fermi level are averaged over about 0.1 eV, so beside a steep edge they take in its tail.", "The empty d shell of Sr is projected on for the shares, and not for the counts.", "The d shell of Sr is wide enough to take in part of the neighbours' states, so its weight at the Fermi level can be too high."], "caution": "Some of these results are doubtful; see the notes after them.", "values": {"filled_shells": {"Ag 4d": {"electrons_per_atom": 9.9, "centre_eV": -5.05, "lower_mark_eV": -6.1, "upper_mark_eV": -4.4}, "Zn 3d": {"electrons_per_atom": 10.0, "centre_eV": -7.47, "lower_mark_eV": -7.7, "upper_mark_eV": -6.9}}, "states_at_the_fermi_level_per_eV_per_atom": 0.45, "mean_states_per_eV_per_atom_in_ranges_from_the_fermi_level": {"−1.5 to 0 eV": 0.34, "−0.3 to 0 eV": 0.46, "0 to 0.3 eV": 0.42, "0 to 1.5 eV": 0.44}, "shares_at_the_fermi_level_percent": {"Sr 4d": 29, "Ag 4d": 3, "the rest": 67}, "states_at_the_fermi_level_per_eV_per_atom_of_its_element": {"Sr 4d": 0.65, "Ag 4d": 0.037, "Zn 3d": 0.005}}, "structure": {"cell": {"a": 4.684, "c": 9.855}, "sites": [["Sr", "2a", 0, 0, 0], ["Ag", "4d", 0, 0.5, 0.25], ["Zn", "4e", 0, 0, 0.3728]], "relaxed_in": "r²SCAN", "starting_structure": "a calculated one from the Open Quantum Materials Database"}, "ground_state": {"method": "r²SCAN", "program": "our DFT code", "energy_above_hull_meV_per_atom": 36, "magnetic_order": "none"}, "notes_on_the_results": {"notes": ["Within 1.5 eV of the Fermi level the density of states, per eV and atom and averaged over about 0.1 eV, is highest (0.49) at +0.55 eV. Within 1.5 eV of the Fermi level it is lowest (0.25) at −0.95 eV.", "The rest of the states lies in shells that aren't named, such as most elements' outer s, or in no orbital, as between the atoms. At the Fermi level it is so large that the named shells are a poor description. Most metals' empty p shells aren't projected on, so their neighbours' counts and shares take in part of that weight."]}, "run_times": {"this_property": ["Our DFT code, r²SCAN single point with density of states, 2 runs (5 atoms, 9×9×9 k-mesh, 16×16×16 k-mesh for the density of states): 35 to 36 s each on 4 vCPUs (AMD EPYC).", "Of these, the runs added for the analysis of the shells (methods run: r²SCAN) used 2.3 vCPU-minutes.", "Of these, the runs added for the analysis of the Fermi level (methods run: r²SCAN) used 2.4 vCPU-minutes.", "A calculation may also rest on runs that weren't added for it."]}}